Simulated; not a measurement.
{"formula": "Ca2ScVO6", "space_group": "P2_1/c", "property": "refractive index and optical absorption", "method": {"name": "r²SCAN by independent particles, moved to HSE06's gap, without excitons, local fields, phonons or spin–orbit coupling", "program": "dft", "known_error": "In our tests on 54 crystals with direct gaps over 1.2 eV, it missed the refractive index measured below the gap by 3% on average, while Abbe numbers were about a quarter too high, and absorption near the edge was often only half the measured."}, "notes": ["The onsets share the error of HSE06's gap. In our tests on 25 oxides of early transition metals to which it gave 2 to 4 eV, HSE06 missed the measured gap, mostly an edge of absorption, by 0.4 eV on average, and was usually too wide.", "The remaining notes are on the crystal's structure and ground state.", "In our tests on thirteen oxides of pentavalent V, the gap in r²SCAN was from 13% narrower than the measured one to 30% wider, and more often wider."], "values": {"refractive_index_at_long_wavelengths": 2.32, "electronic_permittivity": 5.39, "refractive_index_at_589_nm": 2.48, "refractive_index_at_589_nm_by_polarisation": {"nearly perpendicular to the bc plane": 2.46, "at 4° from c": 2.49, "along b": 2.49}, "birefringence_at_long_wavelengths": 0.019, "birefringence_at_589_nm": 0.029, "abbe_number": 9.4, "onset_of_direct_absorption_at_1_per_μm_eV": 3.19, "onset_above_band_gap_eV": 0.09, "onset_of_direct_absorption_at_10_per_μm_eV": 3.35, "direct_absorption_at_589_nm_per_μm": 0, "efficiency_of_an_ideal_solar_cell_0.5_μm_thick_by_direct_absorption_percent": 2.9}, "structure": {"cell": {"a": 5.381, "b": 5.513, "c": 9.353, "beta": 124.89}, "sites": [["Ca", "4e", 0.2607, 0.0487, 0.7495], ["Sc", "2a", 0, 0, 0], ["V", "2d", 0.5, 0, 0.5], ["O", "4e", 0.1796, 0.024, 0.2638], ["O", "4e", 0.2626, 0.6943, 0.0427], ["O", "4e", 0.3545, 0.2199, 0.0462]], "relaxed_in": "r²SCAN", "starting_structure": "a calculated one from the Alexandria database"}, "ground_state": {"method": "r²SCAN", "program": "dft", "energy_above_hull_meV_per_atom": 59, "magnetic_order": "none"}, "notes_on_the_results": {"notes": ["Every transition is moved up by 1.04 eV, which makes the least direct gap 3.11 eV, as in HSE06. That is also its band gap.", "The transition across r²SCAN's least direct gap, at Γ, is weak: its Kane energy 2|p|²/m is 0.23 eV, as a mean over polarisations. That is summed over the 2 transitions within about 0.03 eV of the lowest. The first transition at that point whose mean Kane energy is 1 eV or more lies 0.29 eV higher.", "The polarisations' onsets lie close together: their spread, from where one reaches 1 per μm to where all do, is 0.04 eV.", "Up to 10 eV, the mean ε₂, smoothed, has peaks of 9.0 at 4.1 eV and 5.8 at 7.5 eV.", "Sunlight (AM1.5G) offers 1.3 mA/cm² above the band gap of 3.11 eV, of which a film 500 nm thick on a mirror, with no reflection at its front, absorbs 1.1. With only the radiative loss of a perfect absorber with that gap, a film's efficiency would be 2.9%."]}, "run_times": {"this_property": ["HSE06 single point with band energies (20 atoms, 54 k-points, bands at 10 k-points): 41 s on 16 vCPUs (AMD EPYC).", "r²SCAN single point with independent-particle optics, 2 runs (20 atoms, 72 k-points): 38 s (1 k-point for the optics, 68 empty bands) and 13 min (93 empty bands) on 4 vCPUs (AMD EPYC).", "Together these used 66 vCPU-minutes."]}}